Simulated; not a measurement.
{"material": "amorphous In₅₄Sn₄₆ oxide", "family": "amorphous oxide semiconductors", "design": {"base": "Sn", "second": "In", "second_percent": 54, "third": null, "third_percent": 0, "fourth": null, "fourth_percent": 0}, "nominal_atomic_percent": {"In": 19.78, "O": 63.37, "Sn": 16.85}, "method": "One cell of this glass, which learned potentials quenched from the melt and DFT then relaxed. One cell's values scatter about the glass's. Springs kept the hot anions from pairing. So fast a quench leaves more disorder than a real glass has, and the composition may really crystallise or unmix. VASP then calculated the cells in r²SCAN+rVV10 at one k-point, without spin. A cell counts as relaxed if no force is over 0.15 eV/Å. A learned potential proposes how the ions follow a strain or a field, and directions in which it slides are pinned. That can leave one cell's modulus a fifth too high. The moduli are Voigt's averages, an upper bound. Neighbours are counted within 1.32 times the cation's usual distance to its three nearest anions, and their means are over the cations. The mean bond length averages each kind of bond's median. The formation energy is from the elements' crystals and molecules, whose runs had their own cutoff and k-meshes, with no correction. The electrons' responses are plain r²SCAN's. The spectrum is of independent electrons on a finer mesh, with the empty bands raised by HSE06's shift. Tauc's line is fitted where α is 30,000 to 200,000 per cm, and no gap is given where it ends well below the cells' lowest transitions. The index is at 633 nm, from ε∞ in a finite field, with that spectrum's dispersion.", "check_against_measurements": {"summary": "Against measurements on dense films and bulk glasses of oxides and oxynitrides, this method's mean error, and its root-mean-square error in a change, were: density 1% low and 5% (45 cases); Young's modulus 18% low and 21% (29 cases); index 1% high and 3% (34 cases); dielectric constant κ 3% low and 37% (76 cases); Tauc gap 13% low and 23% (31 cases, and 1 with no value). Over amorphous materials of all sorts, they were 1% high and 2% for 50 bond lengths, and 1% high and 13% for 53 coordination numbers. No formation energy or thermal conductivity was compared.", "properties": {"density": {"bar": "met", "least_change_taken_as_resolved": "12%"}, "Young's modulus": {"bar": "missed, with an error in a change of 21% (23% among films), against a bar of 11% and 64% for predicting no change", "least_change_taken_as_resolved": "26%"}, "refractive index": {"bar": "missed, with an error in a change of 4.1% among films, against a bar of 3.5% and 19% for predicting no change", "least_change_taken_as_resolved": "7%"}, "dielectric constant κ": {"bar": "missed, with an error in a change of 37% (45% among films), against a bar of 15% and 90% for predicting no change", "least_change_taken_as_resolved": "57%"}, "mean bond length": {"bar": "missed, with an error in a change of 2.7% among films, against a bar of 2% and 22% for predicting no change", "least_change_taken_as_resolved": "4%"}, "mean coordination number": {"bar": "missed, with an error in a change of 13% (15% among films), against a bar of 10% and 69% for predicting no change", "least_change_taken_as_resolved": "17%"}}}, "atoms_in_the_cell": {"In": 20, "O": 64, "Sn": 17}, "density_g_per_cm3": 6.762, "youngs_modulus_gpa": 99.844, "mean_coordination": 5.811, "mean_bond_length_angstrom": 2.119, "formation_energy_ev_per_atom": -1.789, "bulk_modulus_gpa": 117.949, "shear_modulus_gpa": 36.736, "failures": [], "structure_from_the_learned_potential": {"cubic_cell_side_angstrom": 10.964, "positions_angstrom": {"In": [[2.712, 4.006, 4.32], [1.333, 1.195, 4.579], [7.102, 4.566, 8.184], [10.628, 9.372, 3.63], [6.382, 3.354, 4.67], [10.241, 10.404, 10.298], [5.184, 7.097, 10.475], [7.065, 2.048, 1.412], [7.675, 9.547, 1.406], [9.363, 1.637, 3.903], [10.954, 7.43, 0.574], [10.625, 5.323, 3.206], [2.232, 9.424, 8.641], [2.285, 10.172, 0.797], [3.885, 1.328, 6.427], [1.579, 1.833, 9.385], [8.37, 7.537, 8.966], [10.953, 4.901, 9.21], [3.347, 4.569, 8.218], [3.859, 9.218, 5.267]], "O": [[5.259, 2.574, 0.321], [10.242, 3.413, 2.425], [0.793, 0.669, 0.256], [9.246, 3.894, 8.414], [5.657, 9.885, 4.203], [1.182, 5.255, 4.631], [6.496, 7.779, 1.31], [10.605, 2.516, 5.347], [8.386, 0.633, 5.499], [6.859, 2.53, 8.882], [3.615, 9.388, 2.316], [3.71, 10.269, 7.155], [3.625, 4.626, 2.267], [8.654, 0.8, 0.16], [5.067, 2.133, 3.128], [5.998, 0.157, 8.866], [3.601, 7.106, 0.998], [6.589, 8.412, 9.433], [0.948, 8.421, 7.205], [6.932, 5.824, 9.976], [9.387, 8.912, 0.514], [5.118, 8.01, 6.447], [3.865, 2.451, 8.289], [2.183, 8.107, 4.661], [0.227, 10.505, 5.324], [8.991, 8.847, 6.015], [2.37, 2.503, 5.792], [3.293, 0.175, 4.535], [9.551, 9.217, 8.706], [2.894, 6.032, 6.655], [8.037, 6.362, 7.267], [10.813, 5.607, 7.085], [8.127, 3.486, 0.257], [8.693, 10.191, 3.225], [9.455, 6.346, 1.825], [7.789, 3.326, 6.385], [2.197, 3.221, 0.371], [1.485, 3.675, 8.422], [6.266, 0.076, 1.582], [7.569, 7.934, 4.017], [9.212, 5.047, 4.779], [0.981, 8.806, 2.13], [1.99, 2.558, 2.951], [9.061, 0.971, 8.198], [1.114, 9.042, 10.417], [4.547, 4.26, 5.099], [3.138, 0.37, 9.847], [1.35, 6.186, 2.055], [7.685, 2.551, 3.286], [6.758, 10.126, 6.793], [4.004, 5.262, 10.08], [1.209, 6.081, 10.36], [9.527, 6.258, 10.167], [4.422, 7.02, 3.881], [3.419, 0.792, 1.504], [6.719, 5.109, 2.031], [5.263, 5.192, 7.591], [0.033, 0.75, 2.914], [6.637, 5.743, 4.872], [10.727, 2.849, 10.378], [0.712, 0.044, 8.367], [10.5, 7.366, 4.55], [3.987, 8.46, 9.238], [5.809, 1.699, 5.973]], "Sn": [[0.502, 2.289, 1.417], [4.884, 1.495, 9.685], [8.847, 2.291, 9.742], [2.695, 7.639, 2.738], [8.586, 6.854, 5.402], [6.232, 6.728, 3.03], [7.304, 1.176, 7.207], [10.433, 9.924, 7.076], [8.111, 5.453, 0.62], [4.683, 0.094, 2.913], [9.772, 3.949, 6.378], [7.536, 9.854, 4.932], [4.839, 6.11, 5.869], [1.117, 6.808, 5.943], [3.741, 2.732, 1.705], [2.64, 5.356, 0.582], [5.422, 9.316, 8.079]]}}, "structure_relaxed_by_dft": {"cubic_cell_side_angstrom": 10.944, "positions_angstrom": {"In": [[2.707, 4.02, 4.312], [1.337, 1.2, 4.575], [7.096, 4.55, 8.173], [10.614, 9.353, 3.618], [6.377, 3.365, 4.663], [10.226, 10.38, 10.29], [5.173, 7.076, 10.45], [7.039, 2.064, 1.415], [7.658, 9.533, 1.396], [9.342, 1.604, 3.887], [10.93, 7.413, 0.57], [10.605, 5.314, 3.203], [2.219, 9.396, 8.603], [2.292, 10.144, 0.778], [3.875, 1.33, 6.42], [1.577, 1.826, 9.355], [8.366, 7.527, 8.947], [10.933, 4.899, 9.19], [3.339, 4.555, 8.195], [3.847, 9.204, 5.26]], "O": [[5.247, 2.591, 0.316], [10.221, 3.409, 2.411], [0.796, 0.662, 0.256], [9.242, 3.875, 8.397], [5.647, 9.871, 4.195], [1.166, 5.246, 4.647], [6.477, 7.761, 1.305], [10.586, 2.483, 5.345], [8.392, 0.614, 5.499], [6.868, 2.501, 8.865], [3.619, 9.371, 2.307], [3.701, 10.251, 7.147], [3.638, 4.637, 2.263], [8.646, 0.784, 0.154], [5.064, 2.133, 3.126], [5.988, 0.131, 8.895], [3.591, 7.104, 0.988], [6.583, 8.394, 9.427], [0.91, 8.43, 7.185], [6.911, 5.798, 9.967], [9.369, 8.886, 0.518], [5.134, 8.004, 6.431], [3.857, 2.439, 8.295], [2.166, 8.101, 4.652], [0.223, 10.494, 5.31], [8.958, 8.825, 6.022], [2.366, 2.517, 5.787], [3.284, 0.181, 4.519], [9.527, 9.214, 8.696], [2.89, 6.053, 6.656], [8.012, 6.353, 7.257], [10.782, 5.613, 7.073], [8.116, 3.47, 0.253], [8.673, 10.181, 3.218], [9.426, 6.333, 1.828], [7.785, 3.309, 6.368], [2.193, 3.219, 0.362], [1.471, 3.664, 8.389], [6.253, 0.083, 1.569], [7.555, 7.916, 4.005], [9.187, 5.026, 4.767], [0.986, 8.787, 2.114], [1.989, 2.561, 2.943], [9.075, 0.958, 8.153], [1.104, 9.017, 10.383], [4.537, 4.253, 5.102], [3.126, 0.343, 9.831], [1.345, 6.16, 2.057], [7.674, 2.541, 3.287], [6.731, 10.13, 6.782], [3.999, 5.248, 10.059], [1.213, 6.076, 10.332], [9.515, 6.241, 10.147], [4.403, 7.007, 3.878], [3.419, 0.796, 1.488], [6.709, 5.079, 2.04], [5.257, 5.179, 7.585], [0.044, 0.74, 2.897], [6.626, 5.73, 4.869], [10.712, 2.847, 10.366], [0.726, 0.064, 8.332], [10.472, 7.353, 4.536], [3.969, 8.421, 9.208], [5.795, 1.714, 5.963]], "Sn": [[0.509, 2.281, 1.417], [4.861, 1.466, 9.692], [8.845, 2.275, 9.719], [2.685, 7.628, 2.732], [8.575, 6.838, 5.395], [6.213, 6.709, 3.022], [7.301, 1.19, 7.181], [10.372, 9.97, 7.065], [8.094, 5.432, 0.621], [4.676, 0.095, 2.902], [9.768, 3.934, 6.363], [7.517, 9.824, 4.929], [4.834, 6.106, 5.87], [1.106, 6.815, 5.943], [3.736, 2.739, 1.709], [2.637, 5.35, 0.578], [5.414, 9.294, 8.073]]}}, "run_times": ["melt and quench on the learned potential PET-MAD-S 1.6, 6 runs (101 atoms): 7,774 to 11,897 s each on 4 vCPUs (Intel Xeon).", "r²SCAN+rVV10 relaxation in VASP, 6 runs (101 atoms): 590 to 2,194 s each on 16 vCPUs (Intel Xeon).", "r²SCAN response to a field in VASP, 4 runs (101 atoms): 1,513 to 2,432 s each on 16 vCPUs (AMD EPYC, Intel Xeon).", "r²SCAN+rVV10 force constants in VASP, 4 runs (101 atoms): 945 to 1,874 s each on 16 vCPUs (AMD EPYC, Intel Xeon).", "r²SCAN+rVV10 elastic constants in VASP, 6 runs (101 atoms): 1,116 to 2,085 s each on 16 vCPUs (AMD EPYC, Intel Xeon).", "HSE06 levels in VASP, 4 runs (101 atoms): 258 to 405 s each on 16 vCPUs (AMD EPYC, Intel Xeon).", "r²SCAN optical spectrum in VASP, 4 runs (101 atoms): 1,442 to 2,340 s each on 16 vCPUs (AMD EPYC, Intel Xeon)."]}